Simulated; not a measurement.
{"formula": "Mg2MnAu9", "space_group": "P4/mmm", "property": "altermagnetism and spin splitting", "method": {"name": "r²SCAN", "program": "dft", "known_error": "Its classing of a given order agreed with a second analysis for all 137 antiferromagnets in our tests, so it is as sure as the calculated order and structure."}, "notes": ["In the calculated order, spins are opposed in half of the Mn–Mn pairs at 4.10 Å and in all at 5.80 Å. The real crystal's pattern can be another.", "The values leave out spin–orbit coupling.", "The remaining notes are on the crystal's structure and ground state.", "r²SCAN can give a metal moments that are too large, or that the real one lacks, and can choose the wrong order."], "values": {"is_altermagnet": false, "largest_spin_moment_within_a_sphere_μB": 4.4}, "structure": {"cell": {"a": 4.099, "c": 12.319}, "sites": [["Mg", "2g", 0, 0, 0.333], ["Mn", "1a", 0, 0, 0], ["Au", "1c", 0.5, 0.5, 0], ["Au", "2e", 0, 0.5, 0.5], ["Au", "2h", 0.5, 0.5, 0.3325], ["Au", "4i", 0, 0.5, 0.1651]], "relaxed_in": "r²SCAN", "starting_structure": "a calculated one from the Alexandria database"}, "ground_state": {"method": "r²SCAN", "program": "dft", "energy_above_hull_meV_per_atom": 30, "magnetic_order": "antiferromagnetic"}, "notes_on_the_results": {"notes": ["It isn't an altermagnet, since a translation takes one spin's atoms to the other's, which makes the two spins' bands the same at every k-point. None of the orders that were searched is one."]}}